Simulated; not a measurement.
{"formula": "Sc(H2PO4)3", "space_group": "R3c", "property": "spontaneous polarisation and its reversal", "method": {"name": "r²SCAN, by the Berry phase along a path from a relaxed non-polar structure, at 0 K", "program": "The DFT code, with our own scripts for that structure, the path, the branch and the barrier", "known_error": "In our only test against measurement of a route that moves protons, the tilting of thiourea's molecules, the polarisation was 1.9 times the measured one, and in ice a route that passes them between molecules gave one opposite to the molecules' own dipoles."}, "notes": ["The polarisation by this route is the change from the reference, a non-polar structure halfway to the reversed crystal, on the one branch that the Berry phase follows over 7 points of a path from there to the crystal, which are interpolated and not relaxed. It is the charge that this route carries, and one that moves other atoms, or turns whole molecules, can give another size or the opposite sign.", "Protons move on this route. One that turns whole molecules or groups right over isn't tried, and may be far easier, with a polarisation of another size or the opposite sign.", "The reference was relaxed with its symmetry held, and is given with its own axes, origin and order of sites.", "The shifts of the crystal's sites run from the reference to the crystal, and are measured from the mean of the O atoms.", "The reference is the top of the path. Another route could be easier.", "The ideal field comes from the path's steepest slope of the energy against the polarisation, with the whole crystal turning over at once. Real crystals switch at far lower fields, by moving the walls between domains, if they don't break down first.", "References were sought only in the crystal's primitive cell. An antipolar order that needs a larger cell wasn't tried, and could lie far lower, even below the crystal.", "The remaining notes are on the crystal's structure and ground state.", "The gap in r²SCAN is typically 20 to 30% too narrow, by our tests."], "caution": "Some of these results are doubtful; see the notes after them.", "structure": {"cell": {"a": 8.3, "c": 26.02}, "sites": [["Sc", "6a", 0, 0, -0.0006], ["H", "18b", -0.0162, 0.4967, 0.019], ["H", "18b", 0.0526, 0.2615, 0.7622], ["P", "18b", 0.0105, 0.3314, 0.5836], ["O", "18b", 0.0327, 0.5022, 0.9498], ["O", "18b", 0.0541, 0.2285, 0.544], ["O", "18b", 0.1604, 0.4371, 0.622], ["O", "18b", 0.1798, 0.3813, 0.8889]], "relaxed_in": "r²SCAN", "starting_structure": "a calculated one from the Materials Project"}, "values": {"spontaneous_polarisation_μC_per_cm2": null, "switching_barrier_upper_bound_meV_per_atom": 98.2, "polar_well_depth_upper_bound_meV_per_atom": 98.2, "ideal_switching_field_upper_bound_MV_per_cm": 89.3, "polarisation_by_this_route_μC_per_cm2": 24.2, "its_components_along_the_axes_μC_per_cm2": {"c": 24.2}, "quanta_between_branches_μC_per_cm2": {"c": 80.6}, "shifts_along_the_polarisation_Å": {"Sc": -0.05, "H1": 0.46, "H2": 0.28, "P": -0.02, "O1": -0.06, "O2": 0.02, "O3": -0.1, "O4": 0.14}, "reference_band_gap_eV": 5.78, "reference_energy_above_the_crystal_meV_per_atom": 98.2, "reference_structure": {"space_group": "R-3c", "cell": {"a": 8.372, "c": 23.385}, "sites": [["Sc", "6b", 0, 0, 0], ["H", "18d", 0.5, 0, 0], ["H", "18e", 0.2133, 0, 0.25], ["P", "18e", 0.6836, 0, 0.25], ["O", "36f", 0.0259, 0.2254, 0.0422], ["O", "36f", 0.0667, 0.532, 0.9509]]}}, "ground_state": {"method": "r²SCAN", "program": "dft", "energy_above_hull_meV_per_atom": 0, "magnetic_order": "none"}, "notes_on_the_results": {"notes": ["The polarisation is given as this route's and not as the crystal's, since the route carries so little charge for its barrier that a field is unlikely to drive it.", "The path has a gap at every point that was calculated.", "The search went on to far references, which take a large shear, or a shift of over 1.2 Å for some atom or 0.56 Å as a root mean square, but any that DFT was given couldn't be relaxed, or changed too far as it relaxed.", "Of three far references that were found, DFT was given only the nearest two."]}, "run_times": {"this_property": ["r²SCAN relaxation, 8 runs (44 atoms): from 7 s (16 k-points, 2 steps) to 59 s (3×3×3 k-mesh, 31 steps) on 16 vCPUs (AMD EPYC), summing to 2.8 min.", "r²SCAN single point (44 atoms, 108 k-points): 11 s on 16 vCPUs (AMD EPYC).", "r²SCAN single point with band energies (44 atoms, 25 k-points, bands at 35 k-points): 12 s on 16 vCPUs (AMD EPYC).", "r²SCAN single point with band energies (44 atoms, 25 k-points, bands at 3 k-points): 18 s on 4 vCPUs (AMD EPYC).", "r²SCAN single point with Berry-phase polarisation, 7 runs (44 atoms, 3×3×3 k-mesh): 17 to 22 s each on 4 vCPUs (AMD EPYC), summing to 2.4 min.", "The learned potential PET-OMat, screening of polarisation-switching paths (44 atoms, 3 paths): 1.8 min on 4 vCPUs (AMD EPYC).", "Together these used 69 vCPU-minutes."]}}